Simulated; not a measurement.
{"formula": "In2AlCrTe6", "space_group": "C2/c", "property": "orbital make-up of the electronic states", "method": {"name": "r²SCAN+rVV10, with Löwdin's projections of the states", "program": "our DFT code", "known_error": "In our tests on 61 crystals, our DFT code and VASP agreed within 0.05 eV on a centre and 1 point on a share nine times in ten, but another choice of orbitals often changes a share by 10 to 60% of itself, and typically moves a centre by 0.1 eV, or by 0.3 for an early metal's d and 0.7 for a metal's p."}, "notes": ["Our DFT code projects the states on free atoms' orbitals, made orthogonal by Löwdin's method, and our own script averages over energy, so counts and shares are approximate.", "A shell's centre is the mean energy of the middle 80% of its filled states, over all its element's atoms, and its marks are the means around their 10% and 90% points. Its count includes its share of the bonds, so a formally empty shell has one too.", "Energies are from the valence-band top, and states are counted down to −17 eV. A shell may have gaps between its marks, so its centre is a mean and needn't be a level. Weight in a distant band can pull a mark far out, and the centre too.", "The shares of the highest filled and the lowest empty state are means over any states that are degenerate with them. Those within 0.3 eV can differ, since a flatter band nearby can outweigh that state.", "The rest of the states lies in shells that aren't named, such as most elements' outer s, or in no orbital, as between the atoms. Most metals' empty p shells aren't projected on, so their neighbours' counts and shares take in part of that weight.", "These states are calculated without spin–orbit coupling, which would split In 5p and Te 5p.", "The remaining notes are on the crystal's structure and ground state.", "r²SCAN+rVV10 can choose the wrong magnetic order, or give one to a crystal that really has none."], "caution": "The crystal's structure or ground state is in some doubt; see the notes after the results.", "values": {"filled_shells": {"In 5s": {"electrons_per_atom": 1.1, "centre_eV": -6.38, "lower_mark_eV": -11.6, "upper_mark_eV": -3.3}, "In 5p": {"electrons_per_atom": 1.7, "centre_eV": null, "lower_mark_eV": null, "upper_mark_eV": -1.6}, "Al 3p": {"electrons_per_atom": 2.0, "centre_eV": null, "lower_mark_eV": null, "upper_mark_eV": -1.8}, "Cr 3d": {"electrons_per_atom": 4.8, "centre_eV": -2.42, "lower_mark_eV": -4.0, "upper_mark_eV": -1.5}, "Te 5s": {"electrons_per_atom": 1.7, "centre_eV": -11.29, "lower_mark_eV": -12.3, "upper_mark_eV": -7.8}, "Te 5p": {"electrons_per_atom": 4.4, "centre_eV": -2.72, "lower_mark_eV": -5.4, "upper_mark_eV": -0.8}}, "shares_within_0.3_eV_of_the_valence_band_top_percent": {"Te 5p": 88, "Cr 3d": 3, "Te 5s": 2, "Al 3p": 2, "In 5p": 1, "In 5s": 1, "the rest": 3}, "shares_within_0.3_eV_of_the_conduction_band_bottom_percent": {"Cr 3d": 39, "Te 5p": 36, "Te 5s": 8, "In 5s": 7, "In 5p": 6, "Al 3p": 1, "the rest": 4}, "shares_of_the_highest_filled_state_percent": {"Te 5p": 91, "Te 5s": 2, "Al 3p": 2, "In 5s": 1, "Cr 3d": 1, "In 5p": 1, "the rest": 2}, "shares_of_the_lowest_empty_state_percent": {"Cr 3d": 44, "Te 5p": 29, "Te 5s": 10, "In 5s": 7, "In 5p": 7, "Al 3p": 1, "the rest": 3}}, "structure": {"cell": {"a": 13.636, "b": 12.522, "c": 7.263, "beta": 99.56}, "sites": [["In", "8f", 0.1761, 0.095, 0.2822], ["Al", "4e", 0, 0.7468, 0.25], ["Cr", "4e", 0, 0.4167, 0.25], ["Te", "8f", 0.1071, 0.4185, 0.6125], ["Te", "8f", 0.1221, 0.2816, 0.0869], ["Te", "8f", 0.1312, 0.1071, 0.6389]], "relaxed_in": "r²SCAN+rVV10", "starting_structure": "a calculated one from the Alexandria database"}, "ground_state": {"method": "r²SCAN+rVV10", "program": "our DFT code", "energy_above_hull_meV_per_atom": 83, "magnetic_order": "antiferromagnetic"}, "notes_on_the_results": {"notes": ["Part of In 5p lies far down, among the s bands, which pull its lower mark down to −11.5 eV, and can pull its centre too, which comes out at −4.81 eV, so neither is given as a value.", "Part of Al 3p lies far down, among the s bands, which pull its lower mark down to −11.6 eV, and can pull its centre too, which comes out at −5.75 eV, so neither is given as a value.", "The remaining notes are on the crystal's structure and ground state.", "The ground state's band edges weren't searched for again with spin–orbit coupling, so its gap with that may be too wide.", "Calculated moments can open a gap as narrow as this crystal's in one that is really a metal, as r²SCAN's do in TaSe₂, though a real gap may also be wider."]}, "run_times": {"this_property": ["Our DFT code, r²SCAN+rVV10 single point with density of states (40 atoms, 36 k-points, 200-point k-mesh for the density of states, spin-polarised): 5.7 min on 16 vCPUs (AMD EPYC)."]}}